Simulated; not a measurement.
{"formula": "La3RuSi3", "space_group": "C2/m", "property": "relaxed structure and formation energy", "method": {"name": "r²SCAN", "program": "dft", "known_error": "On alloys and other crystals with few anions or none in our tests, it missed measured formation enthalpies by 0.05 eV per atom and volumes by 1.5% on average. Its competing phases and elements may have used any of our builds. Put on one zero, their energies agreed within 0.13 meV per atom in nine of ten, but about one magnetic run in fifty ended in another state."}, "notes": ["A learned potential took the relaxation's first steps, and DFT finished it. No distortion of lower symmetry was looked for, except any that an order of spins or orbitals brings, so the crystal may be unstable against one.", "The hull is built from a list of measured and predicted phases of these elements, in the same method. Most of those were relaxed by a learned potential and then loosely by DFT, which in a few left the potential's cell as it was.", "In our tests the cohesive energies of 22 transition metals missed by 0.4 eV per atom on average, and a compound carries its elements' errors in proportion.", "The states at the Fermi level are averaged over about 0.1 eV.", "A label such as La1 counts that element's sites, in the structure's order.", "The formation energy is relative to double hcp La, hcp Ru and diamond Si.", "Our list of phases has no other structure of this formula, so none was compared.", "r²SCAN can give a metal moments that are too large, or that the real one lacks, and can choose the wrong order."], "caution": "Some of these results are doubtful; see the notes after them.", "values": {"formation_energy_eV_per_atom": -0.789, "energy_above_hull_meV_per_atom": 44, "cohesive_energy_eV_per_atom": 5.37, "band_gap_eV": 0.0, "states_at_fermi_level_per_eV_per_atom": 0.42, "unenhanced_sommerfeld_coefficient_mJ_per_K2_per_mol_of_atoms": 0.99, "density_g_per_cm3": 6.01, "volume_Å3_per_atom": 23.76, "magnetic_order": "antiferromagnetic", "kind_of_order_is_decided_in_this_method": false, "net_moment_μB_per_formula_unit": 0.0, "dimensions_of_bonding": 3, "is_polar": false, "nearest_neighbours_Å": {"Ru–Si": 2.37, "Si–Si": 2.47, "La–Si": 2.98}, "neighbours": {"La1": "7 Si at 3.09 to 3.48 Å, 4 Ru (1 at 3.15, 2 at 3.22 and 1 at 3.49 Å) and 5 La at 3.67 to 4.01 Å", "La2": "7 Si at 3.13 to 3.41 Å and 8 La at 3.81 to 4.02 Å", "La3": "6 Si (5 at 2.98 to 3.12 and 1 at 3.57 Å), 2 Ru at 3.52 Å and 7 La at 3.77 to 4.02 Å", "Ru": "4 Si (1 at 2.37, 2 at 2.42 and 1 at 2.52 Å), 6 La at 3.15 to 3.52 Å and 2 Ru at 3.18 Å", "Si1": "3 Ru (1 at 2.37 and 2 at 2.42 Å), 6 La at 2.98 to 3.48 Å and 3 Si (1 at 3.48 and 2 at 3.58 Å)", "Si2": "2 Si at 2.47 and 2.55 Å (113° apart) and 7 La at 3.09 to 3.41 Å", "Si3": "1 Ru at 2.52 Å, 1 Si at 2.55 Å (Ru–Si–Si 125°) and 7 La at 3.09 to 3.57 Å"}, "lowest_mixture_of_other_formulas": [{"formula": "La4Si3", "space_group": "I-43d", "share_of_atoms": 0.5, "formation_energy_eV_per_atom": -0.762, "structure_is_by_analogy": true}, {"formula": "LaRu2Si2", "space_group": "I4/mmm", "share_of_atoms": 0.357, "formation_energy_eV_per_atom": -0.944, "structure_is_from": "the Materials Project"}, {"formula": "LaSi", "space_group": "Cmcm", "share_of_atoms": 0.143, "formation_energy_eV_per_atom": -0.809, "structure_is_from": "the Materials Project"}], "energy_above_that_mixture_meV_per_atom": 44}, "structure": {"cell": {"a": 11.555, "b": 4.371, "c": 14.252, "beta": 112.45}, "sites": [["La", "4i", 0.0218, 0, 0.3789], ["La", "4i", 0.104, 0, 0.9202], ["La", "4i", 0.2494, 0, 0.2256], ["Ru", "4i", 0.2598, 0, 0.5836], ["Si", "4i", 0.3369, 0, 0.4516], ["Si", "4i", 0.4013, 0, 0.9245], ["Si", "4i", 0.434, 0, 0.7572]], "relaxed_in": "r²SCAN", "before_relaxation": {"source": "a calculated one from the Alexandria database", "space_group": "C2/m", "cell": {"a": 11.401, "b": 4.373, "c": 14.263, "beta": 112.87}, "sites": [["La", "4i", 0.0202, 0, 0.3753], ["La", "4i", 0.1019, 0, 0.9201], ["La", "4i", 0.2519, 0, 0.228], ["Ru", "4i", 0.2577, 0, 0.5831], ["Si", "4i", 0.3456, 0, 0.4548], ["Si", "4i", 0.3976, 0, 0.9245], ["Si", "4i", 0.434, 0, 0.759]]}}, "notes_on_the_results": {"notes": ["The relaxed crystal is itself among the listed phases, one from Alexandria.", "The magnetic order is undecided, since the lowest states are too close to rank with confidence."]}, "run_times": {"relaxation_and_ground_state": ["The learned potential PET-MAD, first guess at the structure, which DFT may not use (14 atoms): 13 s on 4 vCPUs (Intel Xeon).", "r²SCAN single point, 2 runs (14 atoms): 27 s (120 k-points, light settings) and 29 s (36 k-points, spin-polarised) on 4 vCPUs (AMD EPYC).", "r²SCAN single point, 17 runs (spin-polarised): from 13 s (14 atoms, 120 k-points, light settings) to 81 s (28 atoms, 60 k-points, light settings) on 16 vCPUs (AMD EPYC), summing to 12 min.", "r²SCAN relaxation, 2 runs (spin-polarised, 6 steps): 34 s (14 atoms, 144 k-points) and 67 s (28 atoms, 80 k-points) on 16 vCPUs (AMD EPYC).", "r²SCAN single point with band energies (28 atoms, 144 k-points, bands at 130 k-points, spin-polarised): 2.7 min on 16 vCPUs (AMD EPYC).", "Together these used 4.5 vCPU-hours."]}}